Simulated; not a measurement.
{"film": "amorphous Ga₂O₃", "defect": "an oxygen vacancy", "method": "Plane-wave PAW DFT in VASP 6.6.1, with the potentials In_d, Ga_d_GW, Zn, O and H, at 450 eV, in a periodic amorphous cell of about 72 metal atoms, made self-consistent at the one k-point (¼, ¼, ¼). Each run begins with a rough one in PBEsol, which in a charged cell gives a BRMIX warning, as it starts from neutral atoms. Every run is a single point at a structure that r²SCAN relaxed in our DFT code, in a cell that a learned potential had quenched. A defect's structure is a minimum from a search about one site. It needn't be the lowest there, nor its charge the stable one. The cell has one defect for about 100 O, and a uniform background cancels any charge. Its O are matched to the perfect film's by the least movement, which also names any vacant site, and a distance from the defect is from the nearest of that site and its H. r²SCAN and LAK are meta-GGAs, and HSE06 is a screened hybrid. A shift is a core electron's binding energy, as XPS sees it, less its element's mean in the perfect cell. An initial-state shift has no hole, and is that of the depth of r²SCAN's 1s level, for the metals too. A shift with the hole comes from the cost in total energy of taking an electron from one atom's O 1s, In 3d, Ga 2p or Zn 2p shell and out of the cell, while the valence electrons relax, without spin, and the atoms and the other core electrons are held. That cost less the 1s level's depth is set against its mean over eight O, or two atoms of that metal, drawn at random from the perfect cell, and the difference is added to the initial-state shift. A defect's cell is aligned with the perfect one on the levels of the half of the atoms that lie furthest from the defect. The atoms described are any hydroxyl's O, the nearest metal to any H on metal and, where electrons are trapped, the nearby metal or pair of metals whose spheres gain most s electrons in r²SCAN. Beside an H, those must also match the metals that hold the electrons in our DFT code. If that leaves no O or no metal, the most changed one is added, which is that within 4 Å whose 1s level the defect moves most, up or down. In, Ga and Zn count as bonded to O within 2.65, 2.35 and 2.5 Å, and to H within 2.45, 2.2 and 2.25, and H to O within 1.3.", "film's_making": "The film is modelled by 8 cubic, periodic and stoichiometric cells of 180 atoms, with no surface and no hydrogen of their own. A learned potential cooled each from a melt, at 10 K/ps from 1,900 to 700 K, at no pressure. r²SCAN relaxed the cells to zero pressure, though a cube keeps a shear stress of about 1 GPa, and aged them: it put a vacancy (neutral, and +2) or a proton at each O, or a hydride beside each metal atom, relaxed, undid that and relaxed again, and kept any form that was over 0.04 eV lower with no O–O or metal–metal bond. A wider search can still find lower ones. A sputtered or ALD film isn't made so, and its structure may differ.", "known_errors": "An initial-state shift can have the wrong sign beside a defect: in our first 450 or so defects, r²SCAN's hole added 0.4 to 1.0 eV at a hydroxyl, and took 0.3 to 1.0 eV from a metal with trapped electrons, 0.2 ± 0.1 from a hydride's metal and 0.1 ± 0.2 from an O beside a vacancy. Beside a charged defect that was alone, with no free carriers, the shifts would be roughly 0.2 eV higher for each positive charge and lower for each negative one, which can be 100% of them, and that isn't added. The few drawn atoms leave the zero of the shifts with a hole unsure by about 0.04 eV, or 8% of a shift of 0.5 eV. In five defects' cells, a cutoff of 600 eV or four k-points moved r²SCAN's shifts by at most 0.01 eV, or 2% of their mean size. Between gases, such shifts were within about 5% of those of PySCF with all electrons, though each metal had only two or three gases. No larger cell was tried, and no second code has repeated a film.", "lab_check": "Against hydroxyls' measured O 1s shifts in eight crystalline hydroxides and oxyhydroxides, r²SCAN's were 14% (0.16 eV) off on average, mostly too small, which passes our bar of 25%. LAK's and HSE06's were 12% off. In amorphous InGaZnO₄, ZnGa₂O₄ and ZnAl₂O₄, seven separations of O 1s from a metal's line, less the same in that metal's own oxide, were 92% (0.23 eV) off in r²SCAN, which misses that bar, though the sources themselves scatter by 0.1 to 0.3 eV. The shifts of metal–metal bonds in GaSe and InSe had the right sign and were 33% too small, but are too few for a test. No shift at a vacancy or a hydride was checked.", "series": "XPS shifts: oxygen vacancies in amorphous Ga₂O₃", "cell": {"name": "cell 1, site 178", "atoms_with_no_defect": "Ga72 O108", "side_Å": 12.95, "film's_density_g/cm³": 5.26}, "charge": "0", "metals_about_the_vacant_site_in_the_perfect_film": "Ga3", "atoms_within_4_Å_of_the_defect_or_described_below,_by_their_numbers_in_this_cell,_xyz_in_Å": "the vacant site: 0.00 0.00 0.00; Ga 31: -1.12 0.46 -0.61; Ga 6: 0.77 -1.33 -0.54; Ga 58: 1.05 0.37 1.81; O 173: -0.45 2.22 -0.85; O 94: 1.98 -1.04 1.07; O 137: 0.51 -0.81 -2.53; O 116: 1.37 2.09 1.18; O 177: -0.67 0.90 2.59; O 140: -2.63 0.90 0.45; O 157: -0.19 -2.88 -0.06; Ga 17: 1.43 2.50 -0.74; O 170: -2.29 -0.13 -2.03; O 141: 2.58 1.23 -1.67; Ga 40: -2.12 1.82 1.98; O 95: 2.05 -2.66 -1.15; Ga 0: 1.90 0.27 -3.12; O 136: -3.04 -2.31 -0.07; O 114: 1.57 0.17 3.59", "atoms": [{"line": "O 1s of atom 94", "is": "the most changed O within 4 Å", "neighbours_(and_how_many_O_each_metal_has)": "Ga at 1.84 Å (4 O), Ga at 1.96 Å (5 O), Ga at 2.04 Å (4 O)", "from_the_defect_Å": 2.48, "in_the_perfect_film": "Ga at 1.90 Å (5 O), Ga at 1.93 Å (5 O), Ga at 2.00 Å (5 O)", "moved_from_there_Å": 0.13, "initial-state_shift_in_r²SCAN_eV": 0.27, "of_which_the_change_from_the_perfect_film_eV": 0.48, "shift_with_the_hole_eV": {"r²SCAN": -0.1, "LAK": -0.12, "HSE06": -0.12}}, {"line": "Ga 2p of atom 31", "is": "a metal with a share of the trapped electrons", "neighbours": "O at 1.90, 1.90 and 1.93 Å; nearest metal Ga at 2.60 Å", "from_the_defect_Å": 1.36, "in_the_perfect_film": "O at 1.83, 1.84, 1.85 and 1.87 Å; nearest metal Ga at 3.07 Å", "moved_from_there_Å": 0.56, "s_electrons_gained_in_r²SCAN": 0.1, "initial-state_shift_in_r²SCAN_eV": 0.17, "of_which_the_change_from_the_perfect_film_eV": 0.12, "shift_with_the_hole_eV": {"r²SCAN": -0.33, "LAK": -0.33, "HSE06": -0.37}}, {"line": "Ga 2p of atom 6", "is": "a metal with a share of the trapped electrons", "neighbours": "O at 1.88, 1.94, 2.04 and 2.07 Å; nearest metal Ga at 2.60 Å", "from_the_defect_Å": 1.63, "in_the_perfect_film": "O at 1.85, 1.88, 1.90, 2.00 and 2.02 Å; nearest metal Ga at 2.77 Å", "moved_from_there_Å": 0.25, "s_electrons_gained_in_r²SCAN": 0.07, "initial-state_shift_in_r²SCAN_eV": 0.18, "of_which_the_change_from_the_perfect_film_eV": 0.3, "shift_with_the_hole_eV": {"r²SCAN": -0.25, "LAK": -0.25, "HSE06": -0.29}}], "other_atoms_within_4_Å": {"columns": "the atom (and its neighbours), its distance from the defect in Å, its initial-state shift in r²SCAN, and the change in that from the perfect film, in eV", "rows": ["Ga 58 (4 O, was 5 O) 2.12 0.41 0.52", "O 173 (Ga3) 2.42 0.17 0.35", "O 137 (Ga3) 2.70 0.18 -0.16", "O 116 (Ga3) 2.77 0.28 0.38", "O 177 (Ga3) 2.82 0.28 0.42", "O 140 (Ga3) 2.82 -0.19 -0.09", "O 157 (Ga3) 2.89 -0.28 -0.08", "Ga 17 (5 O) 2.97 0.07 0.09", "O 170 (Ga3) 3.06 0.40 -0.35", "O 141 (Ga3) 3.30 0.70 0.06", "Ga 40 (4 O) 3.42 0.30 0.17", "O 95 (Ga3) 3.54 -0.31 -0.24", "Ga 0 (4 O) 3.66 0.24 -0.03", "O 136 (Ga3) 3.82 -0.29 -0.06", "O 114 (Ga3) 3.93 0.10 0.21"]}, "initial-state_shifts_in_r²SCAN_of_the_cell's_107_O": {"mean_change_from_the_perfect_film_of_the_12_within_4_Å_eV": 0.08, "greatest_eV": {"here": 0.85, "at_the_same_sites_in_the_perfect_film": 0.75}, "number_over_+0.8_eV": {"here": 1, "at_the_same_sites_in_the_perfect_film": 0}}, "mean_seconds_for_one_hole_on_16_vCPUs,_with_the_last_two_starting_from_r²SCAN's_orbitals": {"the start in PBEsol": 304, "r²SCAN": 450, "LAK": 493, "HSE06": 2951}, "run_times": ["r²SCAN ground state, with core levels and field gradients, in VASP, 2 runs (179 to 180 atoms): 492 to 642 s each on 16 vCPUs (AMD EPYC).", "single points with a core hole in r²SCAN, then LAK, then HSE06, in VASP, 3 runs (179 atoms): 3,414 to 5,618 s each on 16 vCPUs (AMD EPYC, Intel Xeon).", "LAK ground state, with core levels and field gradients, in VASP (179 atoms): 660 s on 16 vCPUs (Intel Xeon).", "HSE06 ground state, with core levels and field gradients, in VASP (179 atoms): 2,959 s on 16 vCPUs (AMD EPYC)."]}